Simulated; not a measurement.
{"formula": "Rb2LiGaCl6", "space_group": "P-3m1", "property": "relaxed structure and formation energy", "method": {"name": "r²SCAN+rVV10", "program": "dft"}, "notes": ["A learned potential took the relaxation's first steps, and DFT finished it. No distortion of lower symmetry was looked for, except any that an order of spins or orbitals brings, so the crystal may be unstable against one.", "The hull is built from a list of measured and predicted phases of these elements, in the same method. Most of those were relaxed by a learned potential and then loosely by DFT, which in a few left the potential's cell as it was.", "The formation energy is relative to bcc Rb, bcc Li, α-Ga and Cl₂ molecules.", "Our list of phases has no other structure of this formula, so none was compared.", "The gap of a halide in r²SCAN+rVV10 is typically 25 to 35% too narrow, by our tests."], "values": {"formation_energy_eV_per_atom": -1.959, "energy_above_hull_meV_per_atom": 7, "cohesive_energy_eV_per_atom": 3.38, "band_gap_eV": 3.83, "gap_is_direct": true, "least_direct_gap_eV": 3.83, "density_g_per_cm3": 3.1, "volume_Å3_per_atom": 24.65, "magnetic_order": "none", "dimensions_of_bonding": 3, "is_polar": false, "nearest_neighbours_Å": {"Ga–Cl": 2.37, "Li–Cl": 2.49, "Rb–Cl": 3.46}, "neighbours": {"Rb": "12 Cl (6 at 3.46, 3 at 3.51 and 3 at 3.73 Å) [RbCl₁₂ anticuboctahedron]", "Li": "6 Cl at 2.49 Å [LiCl₆ octahedron, angles 84 to 96°]", "Ga": "6 Cl at 2.37 Å [GaCl₆ octahedron]", "Cl": "1 Ga at 2.37 Å, 1 Li at 2.49 Å and 4 Rb (2 at 3.46, 1 at 3.51 and 1 at 3.73 Å)"}, "shortest_distances_of_other_pairs_Å": {"Li–Ga": 2.97}, "lowest_mixture_of_other_formulas": [{"formula": "RbGaCl4", "space_group": "Pnma", "share_of_atoms": 0.6, "formation_energy_eV_per_atom": -1.806, "structure_is_from": "the Materials Project"}, {"formula": "RbLiCl2", "space_group": "Cmcm", "share_of_atoms": 0.4, "formation_energy_eV_per_atom": -2.208, "structure_is_from": "the Materials Project"}], "energy_above_that_mixture_meV_per_atom": 7}, "structure": {"cell": {"a": 6.919, "c": 5.946}, "sites": [["Rb", "2d", "1/3", "2/3", 0.2561], ["Li", "1a", 0, 0, 0], ["Ga", "1b", 0, 0, 0.5], ["Cl", "6i", 0.1605, 0.8395, 0.7333]], "relaxed_in": "r²SCAN+rVV10", "before_relaxation": {"source": "a calculated one from the Alexandria database", "space_group": "P-3m1", "cell": {"a": 7.168, "c": 6.166}, "sites": [["Rb", "2d", "1/3", "2/3", 0.28], ["Li", "1a", 0, 0, 0], ["Ga", "1b", 0, 0, 0.5], ["Cl", "6i", 0.1561, 0.8439, 0.7303]]}}, "notes_on_the_results": {"notes": ["Through its 6 Cl, Li shares faces with 2 Ga. Through its 6 Cl, Ga shares faces with 2 Li. That count leaves out Rb.", "No moments survive from a start with parallel spins.", "The band gap is direct, at Γ."], "on_the_method": {"known_error": "On compounds with a large volume per atom in our tests, it missed measured formation enthalpies by 0.06 eV per atom and volumes by 1.7% on average. Its competing phases and elements may have used any of our builds. Put on one zero, their energies agreed within 0.13 meV per atom in nine of ten, but about one magnetic run in fifty ended in another state."}}, "run_times": {"relaxation_and_ground_state": ["The learned potential PET-MAD, first guess at the structure, which DFT may not use (10 atoms): 13 s on 4 vCPUs (Intel Xeon).", "r²SCAN+rVV10 single point, 2 runs (10 atoms): 12 s (48 k-points, spin-polarised) and 18 s (180 k-points) on 4 vCPUs (Intel Xeon).", "r²SCAN+rVV10 relaxation (10 atoms, 48 k-points, 6 steps): 14 s on 4 vCPUs (Intel Xeon).", "r²SCAN+rVV10 single point with band energies, 2 runs (10 atoms, 48 k-points): 9 s (bands at 13 k-points) and 14 s (bands at 54 k-points) on 4 vCPUs (Intel Xeon).", "Together these used 5.3 vCPU-minutes."]}}